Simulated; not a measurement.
{"reaction": "MnCl → Mn + Cl", "what": "Loss of Cl from manganese monochloride as a radical, in the gas", "about": "Each species is calculated as one uncharged molecule in vacuum, in its lowest form found, whatever its form in a real solid, liquid or vapour. Molecules are chosen to fill series, and some have never been made.", "series": ["Loss of Cl from MCl as a radical, in the gas", "Loss of X from MnX as a radical, in the gas", "Loss of Cl from MnClₙ as a radical, in the gas"], "method": {"program": "The DFT code, in Gaussian basis sets, with all electrons and scalar relativity (X2C).", "structures": "Shapes, conformers and spins were searched with the learned potential OrbMol-v2. The lowest few of each spin were then relaxed in PBE0-D3(BJ), which also gave the harmonic vibrations. That used x2c-TZVPPall on C and H, and the energies' basis on other atoms.", "energies": "Single points on those structures, each with a search for lower electronic states, in x2c-TZVPPall (quadruple zeta from K on) with added diffuse functions, and with no counterpoise correction. Open shells are unrestricted, and so is a singlet where that lowers it. Each species has the spin that is lowest in ωB97M-V, which is the main method. ωB97M(2) is a double hybrid. Its second-order term can fail badly for a partly filled d shell, above all in the first row.", "CCSD(T)": "On restricted Hartree–Fock orbitals, in x2c-TZVPPall, plus MP2's change on going to x2c-QZVPPall with added diffuse functions. Hf to Hg instead have cc-pwCVTZ-PP and cc-pwCVQZ-PP, with core potentials. The valence is correlated, with any shells just under it, and the rest is frozen. It isn't extrapolated to a complete basis.", "thermal_terms": "An ideal gas at 1 bar, of rigid rotors with PBE0-D3(BJ)'s unscaled harmonic vibrations. The entropy of modes under about 100 cm⁻¹ is damped by Grimme's formula. Only one conformer counts, so entropies and free energies of floppy molecules are rough. All the methods share these terms, and the spin–orbit shift.", "charges_and_bond_orders": "Intrinsic charges and spin populations come from the DFT code's own form of intrinsic atomic orbitals, and bond orders are Wiberg–Mayer indices in similar orbitals.", "spin_orbit_coupling": "Only degenerate radicals' first-order lowering is counted, from their PBE0 orbitals, or for a free atom from the DFT code's built-in PBE atom."}, "check_against_measurements": "On 30 measured transition metals' bond enthalpies (nearly all to F, Cl or methyl, and none of them to Zr or Hf), ωB97M-V is off by a mean of 18 kJ/mol (4.8%), and passes the marks that were set beforehand. Its changes between like molecules are 23% off, and 47 of the 49 clear ones have the right sign. The other methods' mean errors are PBE0-D3(BJ) 3.7%, r²SCAN-D4 6.2%, ωB97M(2) 5.3%, CCSD(T) 3.8% on 25. CCSD(T)'s leaves out 1 case with a free Cu atom or opposed spins, withheld by a rule made after this check showed that such values can be far off.", "check_of_the_search": "Of 139 random reactions that were searched again, with 2.5 times the effort and other random starts, 0 of 263 species and 2 of 32 saddles came out over 4 kJ/mol lower. The largest fall in a barrier was 41 kJ/mol (13%). The reaction enthalpies moved by a mean of 0.1 kJ/mol (0.04%). That leaves out 1 whose repeat hadn't ended.", "products_less_reactants": {"enthalpy_at_298_K_kJ_per_mol": {"ωB97M-V": 327.8, "PBE0-D3(BJ)": 368.2, "r²SCAN-D4": 399.7, "ωB97M(2)": 347.8, "CCSD(T)": 333.4}, "agreement": "The 5 values agree on its sign. They span 72 kJ/mol, or 22% of ωB97M-V's.", "its_parts_kJ_per_mol": {"ωB97M-V electronic energy": 330.8, "spin–orbit shift": -3.7, "PBE0-D3(BJ) zero-point energy": -2.3, "heating to 298 K": 2.9}, "PBE0-D3(BJ)_entropy_at_298_K_J_per_mol_K": 85, "ωB97M-V_Gibbs_energy_at_1_bar_kJ_per_mol": {"298 K": 302, "500 K": 285, "700 K": 267}, "D3(BJ)_dispersion's_part_of_PBE0's_value_kJ_per_mol": 2.8}, "the_broken_bond_in_PBE0-D3(BJ)": {"ligand": "Cl", "distances_Å": {"Mn–Cl": 2.233}, "bond_order": 0.53, "relaxed_force_constant_N_per_m": 183, "ligand's_intrinsic_charge_e": -0.77, "ligand's_Bader_charge_e": -0.71, "electronic_energy_to_part_the_unrelaxed_fragments_kJ_per_mol": 370, "their_relaxation_afterwards_kJ_per_mol": {"the rest": 0, "the ligand": 0}}, "ceilings_on_the_rate": {"method": "A rough ceiling, as no path was searched: the equilibrium constant, times the rate at which the two products would rejoin if every collision of hard spheres 5 Å across did so, and at most kT/h. A barrier to rejoining, a change of spin or the need to line up makes the real rate lower, perhaps by powers of ten. It's the forward rate alone, in the high-pressure limit, so a small molecule at a reactor's pressure can be far slower, and a surface far faster. The rates aren't checked against measurements, and an error of 10 kJ/mol changes one 8-fold at 300 °C. The methods share their entropies, whose error can be tenfold too, and isn't in the spread.", "200 °C": {"log10_of_the_rate_per_s": {"ωB97M-V": -21.8, "PBE0-D3(BJ)": -26.2, "r²SCAN-D4": -29.7, "ωB97M(2)": -24.0, "CCSD(T)": -22.4}, "spread_across_methods_in_powers_of_ten": 7.9, "in_ωB97M-V": {"set_by": "the products' parting", "ΔH_kJ_per_mol": 329, "log10_of_the_prefactor_of_exp(−ΔH/RT)_per_s": 14.5}}, "300 °C": {"log10_of_the_rate_per_s": {"ωB97M-V": -15.5, "PBE0-D3(BJ)": -19.2, "r²SCAN-D4": -22.0, "ωB97M(2)": -17.3, "CCSD(T)": -16.0}, "spread_across_methods_in_powers_of_ten": 6.6, "in_ωB97M-V": {"set_by": "the products' parting", "ΔH_kJ_per_mol": 330, "log10_of_the_prefactor_of_exp(−ΔH/RT)_per_s": 14.6}}, "400 °C": {"log10_of_the_rate_per_s": {"ωB97M-V": -11.0, "PBE0-D3(BJ)": -14.2, "r²SCAN-D4": -16.6, "ωB97M(2)": -12.6, "CCSD(T)": -11.5}, "spread_across_methods_in_powers_of_ten": 5.6, "in_ωB97M-V": {"set_by": "the products' parting", "ΔH_kJ_per_mol": 330, "log10_of_the_prefactor_of_exp(−ΔH/RT)_per_s": 14.6}}}, "species": [{"species": "MnCl", "name": "manganese monochloride", "formula": "ClMn", "spin": "septet", "⟨S²⟩_in_ωB97M-V": 12.002, "spins_tried": ["singlet", "triplet", "quintet", "septet"], "electronic_energies_of_other_low_spins_over_this_one_kJ_per_mol": {"broken-symmetry quintet (a mixture of spins, with ⟨S²⟩ = 6.75 in ωB97M-V)": {"ωB97M-V": 21.3, "PBE0-D3(BJ)": 63.2, "r²SCAN-D4": 77.6, "ωB97M(2)": 51.6}}, "starts_relaxed": {"by the learned potential": 32, "by DFT, until clearly higher": 4}, "in_PBE0-D3(BJ)": {"bonds_to_the_centre": [{"ligand": "Cl", "count": 1, "distances_Å": {"Mn–Cl": 2.233}, "bond_order": 0.53, "relaxed_force_constant_N_per_m": 183, "ligand's_intrinsic_charge_e": -0.77}], "centre's_charge_e": {"intrinsic": 0.77, "Bader": 0.71}, "centre's_intrinsic_spin_population": 5.77, "dipole_moment_D": 2.85, "highest_filled_level_eV": -5.83, "orbital_gap_eV": 3.35, "zero_point_energy_kJ_per_mol": 2.3, "entropy_at_298_K_J_per_mol_K": 254, "strongest_harmonic_infrared_bands_[cm⁻¹,km/mol]": [[379, 80]], "atoms_Å": "Mn 0.000 0.000 0.000; Cl -0.020 0.654 2.135"}}, {"species": "Mn", "name": "manganese atom", "formula": "Mn", "spin": "sextet", "⟨S²⟩_in_ωB97M-V": 8.756, "spins_tried": ["doublet", "quartet", "sextet"], "in_PBE0-D3(BJ)": {"centre's_intrinsic_spin_population": 5.0, "dipole_moment_D": 0.0, "highest_filled_level_eV": -5.1, "orbital_gap_eV": 3.97, "zero_point_energy_kJ_per_mol": 0.0, "entropy_at_298_K_J_per_mol_K": 174, "atoms_Å": "Mn 0.000 0.000 0.000"}}, {"species": "Cl", "name": "chlorine atom", "formula": "Cl", "smiles": "[Cl]", "spin": "doublet", "⟨S²⟩_in_ωB97M-V": 0.752}], "run_times": ["search over shapes, conformers and spins, with the learned potential OrbMol-v2 (2 atoms): 12 s on 4 vCPUs (AMD EPYC).", "PBE0-D3(BJ) relaxations and vibrations, in the DFT code, 3 runs (1 to 2 atoms): 5 to 91 s each on 4 vCPUs (AMD EPYC, Intel Xeon).", "single points in four functionals, with PBE0's charges and bond orders, in the DFT code, 4 runs (1 to 2 atoms): 7 to 35 s each on 4 vCPUs (AMD EPYC, Intel Xeon).", "CCSD(T) in a triple-zeta basis, and MP2 in a quadruple-zeta one, in the DFT code, 3 runs (1 to 2 atoms): 4 to 13 s each on 4 vCPUs (AMD EPYC).", "PBE0-D3(BJ) single points of the two unrelaxed fragments, in the DFT code (1 atoms): 11 s on 4 vCPUs (AMD EPYC)."]}